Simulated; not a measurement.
{"series": "Interstitial Li at the dislocations of ZnS", "what_changes": "the dislocation", "about": "These values are gathered from the members' own records, and the series may have further members that aren't given here. A pair of members is compared in the methods that have both. The methods disagree on it if two put it in opposite orders, each by more than any stated margin, and it's otherwise too close to tell if one is within that margin. Signs are counted likewise. A percentage is null where the mean size is within the margin. Agreement between methods doesn't show that they're right.", "quantities": [{"quantity": "the binding energy at the best place found, with the Fermi level at mid-gap unless a note says otherwise, in eV (positive for attraction)", "methods_and_checks": ["Plane-wave PAW DFT, on periodic arrays of dislocations 1 to 4 nm apart. r²SCAN relaxed the structures, and the other methods are single points. This kind of calculation missed its small check against measurements. In Si, r²SCAN binds neutral O 44% and neutral B 90% more strongly than measured, and neutral Au 53% more weakly, though measurements average over sites. A weaker check of sites, mostly against images of nitride alloys, passed with 9 of 10: in eight cases in GaN, AlN and diamond (four from one experiment) r²SCAN puts the solute on the observed side of the core, as its size alone would, and in GaN it picks the dislocation that gathers more Al, but not the one that gathers more Mg. Binding energies in other hosts, and the charge levels, are unchecked."], "members": [{"member": "30° Shockley partial (S core)", "note": "Its charge is +1 at the core and +1 in the perfect crystal. Its record lists doubts.", "r²SCAN": 1.21, "HSE06": 1.24, "dielectric-dependent r²SCAN hybrid": 1.28}, {"member": "30° Shockley partial (Zn core)", "note": "Its charge is +1 at the core and +1 in the perfect crystal. Its record lists doubts."}, {"member": "perfect screw dislocation (shuffle set)", "note": "Its charge is +1 at the core and +1 in the perfect crystal. Its record lists doubts.", "r²SCAN": 0.2, "HSE06": 0.06, "dielectric-dependent r²SCAN hybrid": 0.16}]}]}